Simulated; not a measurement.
{"formula": "C12H8MoN2O4Zn", "space_group": "P2_1/m", "property": "effective masses", "method": {"name": "r²SCAN+rVV10 without spin–orbit coupling or phonons, as the bare bands' conductivity masses, averaged over each edge's carriers at 300 K", "program": "The DFT code and BoltzTraP2 26.3.1"}, "notes": ["A carrier's mass is the harmonic mean over directions.", "The distance to the next band is the least at one k-point, among the states within 0.1 eV of the edge.", "Coordinates of k are in the reciprocal axes of the conventional cell.", "The remaining notes are on the crystal's structure and ground state.", "The gap in r²SCAN+rVV10 is typically 20 to 30% too narrow, by our tests."], "caution": "Some of these results are doubtful; see the notes after them.", "values": {"electron_mass_mₑ": 5.2, "electron_masses_by_direction_mₑ": {"along c": 2.4, "along b": 7.4, "normal to the bc plane": 48}, "electron_density_of_states_mass_mₑ": 6.6, "effective_density_of_conduction_states_at_300_K_per_cm3": 4.2e+20, "conduction_bottom_at": "zone-boundary point k = (0, 0, 0.5)", "distance_to_the_next_conduction_band_eV": 0.03, "hole_mass_mₑ": 2.1, "hole_masses_by_direction_mₑ": {"along b": 1.1, "at 7° from c": 2.6, "at 7° from the normal to the bc plane": 8.2}, "hole_density_of_states_mass_mₑ": 2.3, "effective_density_of_valence_states_at_300_K_per_cm3": 8.8e+19, "valence_top_at": "zone-boundary point k = (0.5, 0, 0)", "distance_to_the_next_valence_band_eV": 0.12}, "structure": {"cell": {"a": 8.681, "b": 6.336, "c": 10.572, "beta": 100.53}, "sites": [["N", "2e", 0.0669, 0.25, 0.3811], ["N", "2e", 0.1422, 0.25, 0.1461], ["H", "2e", 0.1325, 0.25, 0.5777], ["H", "2e", 0.1169, 0.25, 0.8273], ["H", "2e", 0.3079, 0.25, 0.0292], ["H", "2e", 0.5497, 0.25, 0.1894], ["H", "2e", 0.6183, 0.25, 0.9729], ["H", "2e", 0.6356, 0.25, 0.4299], ["H", "2e", 0.8272, 0.25, 0.8361], ["H", "2e", 0.8562, 0.25, 0.6173], ["Zn", "2e", 0.2896, 0.25, 0.3306], ["Mo", "2e", 0.4952, 0.25, 0.6768], ["C", "2e", 0.0331, 0.25, 0.4985], ["C", "2e", 0.0733, 0.25, 0.917], ["C", "2e", 0.1835, 0.25, 0.0318], ["C", "2e", 0.671, 0.25, 0.1774], ["C", "2e", 0.7093, 0.25, 0.0584], ["C", "2e", 0.7565, 0.25, 0.4161], ["C", "2e", 0.7893, 0.25, 0.2906], ["C", "2e", 0.8692, 0.25, 0.0431], ["C", "2e", 0.8787, 0.25, 0.5197], ["C", "2e", 0.9163, 0.25, 0.9226], ["C", "2e", 0.9485, 0.25, 0.2784], ["C", "2e", 0.9888, 0.25, 0.1529], ["O", "2e", 0.3568, 0.25, 0.775], ["O", "2e", 0.3972, 0.25, 0.5148], ["O", "4f", 0.3847, 0.5201, 0.2908]], "relaxed_in": "r²SCAN+rVV10", "starting_structure": "a measured one from the Crystallography Open Database"}, "ground_state": {"method": "r²SCAN+rVV10", "program": "dft", "energy_above_hull_meV_per_atom": 165, "magnetic_order": "none"}, "notes_on_the_results": {"on_the_method": {"known_error": "We have no test on bands as narrow as its electrons', whose masses depend strongly on the functional, and whose real carriers often hop as small polarons, while in our tests the holes' masses of nine semiconductors were 13% off HSE06's."}}, "run_times": {"this_property": ["r²SCAN+rVV10 single point with band energies, 5 runs (56 atoms, 18 k-points): from 18 s (bands at 33 k-points) to 77 s (bands at 258 k-points) on 16 vCPUs (AMD EPYC), summing to 4.6 min.", "BoltzTraP2, band interpolation and Boltzmann transport (56 atoms, 8 bands, 483 irreducible k-points): 5 s on 4 vCPUs (AMD EPYC).", "Together these used 74 vCPU-minutes."]}}